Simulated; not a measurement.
{"formula": "BaAgAuGeS4", "space_group": "C2", "property": "Mössbauer parameters", "of": {"nucleus": "197Au"}, "method": {"name": "r²SCAN+rVV10", "program": "dft", "known_error": "Those of linear gold(I) were 11 to 38% too small, and those of square-planar gold(III) up to 1.9 mm/s off, most of all where the measured one is near zero."}, "notes": ["Spin–orbit coupling is left out, which can move the gradients at and beside Au. In our tests it moved some heavy elements' by next to nothing, and Bi's in Bi₂Se₃ by over half.", "The remaining notes are on the crystal's structure and ground state.", "r²SCAN+rVV10 puts Cu's and Ag's filled d levels too high, so such a compound's gap is typically 0.6 to 1.1 eV too narrow, and can close."], "values": {"sites": {"Au": {"isomer_shift_mm_per_s": null, "quadrupole_splitting_mm_per_s": -4.4, "Vzz_1e21_V_per_m2": -41.4, "asymmetry": 0.13, "Vzz_axis": "towards a neighbouring S"}}}, "structure": {"cell": {"a": 9.522, "b": 8.074, "c": 6.59, "beta": 130.75}, "sites": [["Ag", "2a", 0, 0, 0], ["Ba", "2b", 0, 0.3073, 0.5], ["Au", "2a", 0, 0.6407, 0], ["Ge", "2b", 0, 0.8124, 0.5], ["S", "4c", 0.1765, 0.6514, 0.8682], ["S", "4c", 0.1816, 0.9718, 0.486]], "relaxed_in": "r²SCAN+rVV10", "starting_structure": "a calculated one from the Open Quantum Materials Database"}, "ground_state": {"method": "r²SCAN+rVV10", "program": "dft", "energy_above_hull_meV_per_atom": 10, "magnetic_order": "none"}, "notes_on_the_results": {"notes": ["The parameters are for atoms at rest. Velocities are for the γ ray of 77.3 keV. The splitting has the sign of eQVzz, for the ground level's tabulated quadrupole moment Q of +547 mb (Stone, IAEA, INDC(NDS)-0833, 2021).", "At Au the isomer shift comes out as +1.26 mm/s.", "By Löwdin's projections in the DFT code, Au's d orbitals hold 9.69 electrons, and dxy + dx²−y² − (dxz + dyz)/2 − dz² is +0.20, with z along the axis of Vzz. These counts move charge from anions to cations, so they compare only between sites with like neighbours, and to about 0.03 electron. A positive imbalance makes Vzz more positive, but uneven p orbitals, which aren't counted, often outweigh it.", "The isomer shift is against a source in Pt, from the density at the nucleus by a straight line that is fitted to the measured shifts of 12 sites. It misses those by nearly a fifth of their range, so the shift isn't given as a value."]}, "run_times": {"this_property": ["r²SCAN+rVV10 single point with electric field gradients (8 atoms, 6×6×6 k-mesh): 43 s on 4 vCPUs (Intel Xeon).", "r²SCAN+rVV10 single point (8 atoms, 6×6×6 k-mesh): 41 s on 4 vCPUs (AMD EPYC).", "Together these used 5.6 vCPU-minutes."]}}